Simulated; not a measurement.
{"series": "Guests put into the same voids of amorphous Cu₅₀Zr₅₀, in which only the guest changes", "guest": "La", "host": "amorphous Cu₅₀Zr₅₀", "what": "One extra La atom, put in turn into each cell's roomiest void and the roomiest that lies 4.5 Å or more from that, and the lowest way that was found out of the place in which it comes to rest. That can be the site of a host atom, which it has pushed away. These are single hops, often uphill or with neighbours moving too, and not a path across the film.", "method": "Plane-wave PAW DFT in our DFT code, in neutral cells at the host's own lattice, with a Gaussian smearing of 0.1 eV and no vibrational terms. r²SCAN relaxed the atoms to about 0.025 eV/Å, and ran climbing-image elastic bands to 0.06, at the one k-point (¼, ¼, ¼) and without the program's default test that a top has only one unstable direction. Its energies are single points with a search for lower electronic states, on a shifted 2×2×2 mesh, with a smooth cutoff centred on 510 eV, and are extrapolated to no smearing. PBEsol and RPBE have the same structures, scaled to the host's volume in that functional, with no relaxation or search of their own, so a very low barrier can come out negative. They start from r²SCAN's state, or for a foreign guest from V to Ni afresh, with a moment on it.", "search": "The learned potential PET-MAD-S 1.6 let the guest fall, up to six times, to any lower state that it found within 2 Å or behind a barrier under 0.3 eV. It then pulled it in up to 16 directions until it rested in a well 2 Å or more away, and relaxed up to six of those paths. r²SCAN ran up to four of the lowest. From r²SCAN's start, another learned potential then made bands to up to 32 points around the guest, and r²SCAN ran up to three of the lowest. Where r²SCAN met a lower start, both searches proposed again from there, for up to six rounds in all. r²SCAN's lowest band from the last start that moves the guest 1.8 Å or more is given, with any that ends in a well preferred.", "definitions": "The solution energy is the cell's with the guest, less the host's and that of an atom of the guest's element. Where the host relaxed to a lower state once the guest was taken out, that state is the reference (host_settled_by_eV). The barrier is the path's top over its start, and the top over the element is the sum of those two. Any settling of the glass along the path counts in its top and end. An element's reference is its crystal, relaxed in each functional: double hexagonal close-packed La. A rate is (kT/h) exp(−barrier/kT), with that prefactor assumed, for a guest that is already at the start. It ignores the hop back, and so is no rate of diffusion. Neighbours lie within 0.45 Å of the sum of the two covalent radii. Charges and volumes are Bader's, and are null where the program warned of unstable basins at or beside the guest, and for Be, whose charges proved erratic. Moments are Hirshfeld's, and in a host that is otherwise no magnet a small one on the cell alone may be an artefact. atoms_near lists those within 3.6 Å of the guest, by their x, y and z from it in Å. band is at the one k-point, and gives each image's distance of the guest from its start in Å, and its energy in eV. Of the other bands, an unfinished one was usually stopped as too high, so its top is no saddle, and one to no well ends under 0.05 eV below its top. band's_warnings are the program's own codes. estimated_change_at_a_relaxed_volume_eV comes from the pressures and the bulk modulus, and isn't included in any value.", "lab_check": "This missed its check. In 16 scored cases in glasses of metals alone, the main method's mean barrier was on average 48% from the measured activation energy of diffusion (Hahn et al., 1987; Dörner and Mehrer, 1991; Sharma et al., 1994; Faupel et al., 2003; Rigoni et al., 2024), and too low in all, where our mark was 20%. So these single hops' barriers and rates shouldn't be taken for those of long-range diffusion. Changes between guests in one glass were off by a mean of 0.18 eV, or 65% of their measured size, and 8 of the 8 over 0.3 eV had the right sign. Ag's mean barrier in CuZr was 32% over a doubtful measurement that we had set aside beforehand. No solution energy was checked.", "known_errors": "Sites differ, so in nitrides and carbides a case's mean solution energy has a standard error of about 0.24 eV (34% of its typical size), and its mean barrier one of 0.23 eV (18%). In other hosts those are 0.16 eV (26%) and 0.18 eV (16%). A missed path leaves a barrier too high, and a missed site leaves a solution energy too high and usually its barrier too low. A settling of the glass that no run exposed counts as binding, and leaves a solution energy too low. The later rounds of the search lowered the first round's top by over 0.1 eV in 161 of 791 voids. In 5% of hops the motion across the top is chiefly the host's, so the barrier of the guest's own step may differ. In 15 cases, a search twice as hard from another seed moved 90 solution energies by a mean of 0.24 eV (31% of their mean size): 22 down and 14 up by over 0.1 eV, and at worst by 2.0. It moved 88 barriers by a mean of 0.29 eV (22% of their mean size): 22 down and 24 up by over 0.1 eV, and at worst by 2.5. It moved those 15 cases' mean barriers by a mean of 0.16 eV (12% of their mean size). Going from the one k-point to the mesh moved 1309 barriers of voids and vacancies by a mean of 0.05 eV (5% of their mean size), and a 3×3×3 mesh then moved 16 voids' barriers by a mean of 0.02 eV (1% of their mean size). VASP's r²SCAN, on the same structures, differed from 23 barriers by a mean of 0.005 eV (0.5% of their mean size). The test of a top's order left 13 voids' barriers unchanged, 12 of them in metallic glasses. Three more, in trial cells of nitrides, gave no comparison, as the repeat found a lower start. No larger cell was tried.", "the_host": {"cells": "3 periodic cells with no surface, chosen from four or five for a low energy and no strong Bragg peak, though so small a cell can be partly ordered or demixed. Learned potentials quenched them from the melt (NEP89, under 1 GPa, at about 1 and 6 K/ps). The learned PET-MAD-S 1.6 annealed each briefly and kept whichever of 530 or more local disturbances, swaps of unlike atoms among them, lowered it, and r²SCAN relaxed it to about zero stress. Such a glass can still settle further, and a deposited film can be more porous, less pure or crystalline.", "atoms_in_a_cell": {"Cu": 50, "Zr": 50}, "in_r²SCAN_without_spin": {"density_g_cm3": 7.39, "one_cell's_rough_bulk_modulus_GPa": 120, "states_at_the_Fermi_level_per_eV_and_atom": 0.82}}, "over_the_voids": {"solution_energy_eV": {"count": 6, "mean": {"r²SCAN": 1.29, "PBEsol": 1.21, "RPBE": 1.18}, "r²SCAN's_range": [1.09, 1.83], "r²SCAN's_standard_error": 0.11, "methods'_agreement_beyond_0.05_eV": {"on_each_member's_sign": {"agree": 6, "disagree": 0}, "on_each_pair's_order": {"agree": 11, "disagree": 0, "too_close_to_tell": 4}}}, "barrier_eV": {"count": 6, "mean": {"r²SCAN": 1.43, "PBEsol": 1.46, "RPBE": 1.34}, "r²SCAN's_range": [0.38, 2.07], "r²SCAN's_standard_error": 0.24, "methods'_agreement_beyond_0.05_eV": {"on_each_member's_sign": {"agree": 6, "disagree": 0}, "on_each_pair's_order": {"agree": 13, "disagree": 1, "too_close_to_tell": 1}}}, "top_over_the_element_eV": {"count": 6, "mean": {"r²SCAN": 2.71, "PBEsol": 2.67, "RPBE": 2.52}, "r²SCAN's_range": [2.21, 3.2], "r²SCAN's_standard_error": 0.16, "methods'_agreement_beyond_0.05_eV": {"on_each_member's_sign": {"agree": 6, "disagree": 0}, "on_each_pair's_order": {"agree": 13, "disagree": 0, "too_close_to_tell": 2}}}}, "voids": [{"cell": 1, "took_the_site_of_a_host_atom": "Zr", "solution_energy_eV": {"r²SCAN": 1.3, "PBEsol": 1.23, "RPBE": 1.23}, "barrier_eV": {"r²SCAN": 1.64, "PBEsol": 1.47, "RPBE": 1.44}, "top_over_the_element_eV": {"r²SCAN": 2.94, "PBEsol": 2.7, "RPBE": 2.67}, "end_over_start_eV": {"r²SCAN": 0.94, "PBEsol": 0.65, "RPBE": 0.71}, "log10_of_the_hop's_rate_per_s": {"100 °C": {"r²SCAN": -9.2, "PBEsol": -7.0, "RPBE": -6.5, "spread": 2.7}, "400 °C": {"r²SCAN": 0.9, "PBEsol": 2.1, "RPBE": 2.4, "spread": 1.5}}, "in_r²SCAN": {"start's_distance_from_the_void_Å": 2.1, "at_the_start": {"neighbours": {"Cu": {"count": 4, "shortest_Å": 2.91, "mean_Å": 3.19}, "Zr": {"count": 11, "shortest_Å": 2.95, "mean_Å": 3.43}}, "charge_e": 0.48, "volume_Å³": 24.5, "moment_μB": 0.0, "atoms_near": "Cu -0.03 0.41 2.88; Zr 1.26 -2.27 1.40; Cu -2.43 0.36 1.72; Zr -0.86 2.70 1.25; Zr -2.48 1.54 -1.15; Zr 2.00 -1.56 -1.88; Zr 0.90 2.60 -1.57; Zr -2.64 -1.84 -0.40; Cu 2.38 0.01 2.37; Cu 0.48 0.63 -3.39"}, "host_atoms_displaced_over_1_Å_at_the_start": {"Cu": 7, "Zr": 4}, "rise_in_the_cell's_pressure_on_insertion_GPa": 2.42, "estimated_change_at_a_relaxed_volume_eV": {"solution_energy": -0.26, "barrier": 0.01}, "at_the_top": {"neighbours": {"Cu": {"count": 4, "shortest_Å": 2.77, "mean_Å": 3.19}, "Zr": {"count": 9, "shortest_Å": 2.92, "mean_Å": 3.26}}, "charge_e": null, "moment_μB": 0.0, "cell's_moment_μB": 1.1, "atoms_near": "Cu 0.87 0.73 2.53; Cu -2.87 0.25 0.43; Zr -1.67 -1.52 -1.86; Zr -0.87 -1.85 2.11; Zr 0.07 2.97 -0.10; Zr 2.03 -2.25 -0.62; Zr 1.08 1.33 -2.69; Cu -0.40 -3.28 -0.05; Zr -2.00 1.66 -2.14; Zr 2.85 1.89 0.27"}, "moving_most_across_the_top": "Zr, 3.2 Å from the guest", "at_the_end": {"neighbours": {"Cu": {"count": 4, "shortest_Å": 2.83, "mean_Å": 3.23}, "Zr": {"count": 11, "shortest_Å": 2.96, "mean_Å": 3.4}}, "charge_e": null, "moment_μB": 0.0, "cell's_moment_μB": 1.6}, "jump_Å": 2.1, "neighbours_left_behind": 6, "other_atoms_that_moved_over_1_Å": ["Zr 2.6", "Cu 2.3", "Cu 1.6", "Cu 1.5", "Zr 1.5", "Cu 1.5", "Cu 1.5", "Cu 1.5", "Zr 1.4", "Cu 1.2", "Cu 1.0"], "band": [[0.0, 0.0], [0.2, 0.2], [0.3, 0.65], [0.4, 1.03], [0.7, 1.27], [1.3, 1.45], [1.6, 1.53], [1.8, 1.55], [2.0, 1.38], [2.1, 0.99], [2.1, 0.9]], "other_bands'_tops_eV": ["1.84", "1.93 (unfinished)"], "moved_with_spin": false, "rise_in_the_cell's_pressure_from_start_to_top_GPa": -0.07}}, {"cell": 1, "took_the_site_of_a_host_atom": "Zr", "solution_energy_eV": {"r²SCAN": 1.15, "PBEsol": 1.03, "RPBE": 0.97}, "barrier_eV": {"r²SCAN": 1.85, "PBEsol": 2.04, "RPBE": 1.77}, "top_over_the_element_eV": {"r²SCAN": 3.0, "PBEsol": 3.07, "RPBE": 2.74}, "end_over_start_eV": {"r²SCAN": 1.75, "PBEsol": 1.91, "RPBE": 1.66}, "log10_of_the_hop's_rate_per_s": {"100 °C": {"r²SCAN": -12.0, "PBEsol": -14.7, "RPBE": -11.0, "spread": 3.7}, "400 °C": {"r²SCAN": -0.7, "PBEsol": -2.1, "RPBE": -0.1, "spread": 2.0}}, "in_r²SCAN": {"start's_distance_from_the_void_Å": 2.0, "at_the_start": {"neighbours": {"Cu": {"count": 10, "shortest_Å": 2.78, "mean_Å": 3.04}, "Zr": {"count": 7, "shortest_Å": 3.2, "mean_Å": 3.55}}, "charge_e": 1.11, "volume_Å³": 20.8, "moment_μB": 0.0, "cell's_moment_μB": 1.5, "atoms_near": "Cu 0.09 -2.77 0.16; Cu 0.11 -1.57 2.32; Cu -1.86 0.23 -2.15; Cu 0.18 2.34 -1.66; Cu 0.43 2.73 0.83; Cu 0.23 1.06 2.70; Cu 2.06 -1.56 -1.41; Zr 2.90 1.28 -0.44; Cu -3.21 0.33 0.01; Zr 0.67 0.09 -3.32; Zr -2.19 -0.38 2.57; Cu -0.24 -2.55 -2.27; Zr -2.19 2.33 1.50; Zr 2.80 -1.91 1.10"}, "host_atoms_displaced_over_1_Å_at_the_start": {"Cu": 3, "Zr": 5}, "rise_in_the_cell's_pressure_on_insertion_GPa": 2.37, "estimated_change_at_a_relaxed_volume_eV": {"solution_energy": -0.25, "barrier": -0.15}, "at_the_top": {"neighbours": {"Cu": {"count": 8, "shortest_Å": 2.63, "mean_Å": 2.98}, "Zr": {"count": 9, "shortest_Å": 3.0, "mean_Å": 3.65}}, "charge_e": null, "moment_μB": 0.0, "cell's_moment_μB": 0.6, "atoms_near": "Cu 0.71 -2.53 0.16; Cu 0.06 0.71 -2.63; Cu -0.93 -0.51 2.55; Cu -0.71 2.52 1.04; Zr -2.83 0.62 0.77; Cu -1.38 -1.96 -1.85; Cu -1.39 2.40 -1.25; Cu 2.60 -1.01 1.37; Zr 2.81 -0.55 -1.32; Zr 1.92 1.90 1.75; Zr -2.07 -2.51 1.27; Zr 1.49 2.81 -1.58"}, "moving_most_across_the_top": "Cu, 2.8 Å from the guest", "at_the_end": {"neighbours": {"Cu": {"count": 9, "shortest_Å": 2.75, "mean_Å": 3.03}, "Zr": {"count": 7, "shortest_Å": 3.05, "mean_Å": 3.51}}, "charge_e": null, "moment_μB": 0.0, "cell's_moment_μB": 0.8}, "jump_Å": 2.39, "neighbours_left_behind": 7, "other_atoms_that_moved_over_1_Å": ["Cu 2.3", "Cu 1.7", "Cu 1.7"], "band": [[0.0, 0.0], [0.2, 0.16], [0.4, 0.6], [0.6, 0.96], [0.8, 1.18], [1.0, 1.46], [1.3, 1.63], [1.6, 1.7], [1.9, 1.8], [2.1, 1.77], [2.4, 1.73]], "other_bands'_tops_eV": ["1.80", "2.40 (unfinished)", "2.55 (unfinished)"], "moved_with_spin": false, "rise_in_the_cell's_pressure_from_start_to_top_GPa": 0.6}}, {"cell": 2, "took_the_site_of_a_host_atom": "Zr", "solution_energy_eV": {"r²SCAN": 1.13, "PBEsol": 1.05, "RPBE": 1.01}, "barrier_eV": {"r²SCAN": 2.07, "PBEsol": 2.01, "RPBE": 1.72}, "top_over_the_element_eV": {"r²SCAN": 3.2, "PBEsol": 3.06, "RPBE": 2.73}, "end_over_start_eV": {"r²SCAN": 1.75, "PBEsol": 1.7, "RPBE": 1.52}, "log10_of_the_hop's_rate_per_s": {"100 °C": {"r²SCAN": -15.0, "PBEsol": -14.3, "RPBE": -10.4, "spread": 4.6}, "400 °C": {"r²SCAN": -2.3, "PBEsol": -1.9, "RPBE": 0.3, "spread": 2.6}}, "in_r²SCAN": {"start's_distance_from_the_void_Å": 2.3, "at_the_start": {"neighbours": {"Cu": {"count": 6, "shortest_Å": 2.84, "mean_Å": 3.11}, "Zr": {"count": 10, "shortest_Å": 2.99, "mean_Å": 3.53}}, "charge_e": null, "moment_μB": 0.0, "cell's_moment_μB": 1.1, "atoms_near": "Cu 0.46 -2.79 0.17; Zr 2.66 0.90 -1.02; Cu -0.61 1.17 2.80; Cu -2.98 -0.40 -0.76; Cu -1.96 -2.34 0.71; Zr -2.24 2.19 0.16; Cu 0.63 2.35 -2.08; Zr -1.55 0.61 -2.76; Cu 1.77 0.17 2.74; Zr 1.74 2.44 1.49"}, "host_atoms_displaced_over_1_Å_at_the_start": {"Cu": 2, "Zr": 3}, "rise_in_the_cell's_pressure_on_insertion_GPa": 2.25, "estimated_change_at_a_relaxed_volume_eV": {"solution_energy": -0.23, "barrier": -0.13}, "at_the_top": {"neighbours": {"Cu": {"count": 8, "shortest_Å": 2.97, "mean_Å": 3.24}, "Zr": {"count": 7, "shortest_Å": 3.08, "mean_Å": 3.3}}, "charge_e": null, "moment_μB": 0.0, "cell's_moment_μB": 0.7, "atoms_near": "Cu -1.34 1.44 2.22; Zr -2.90 -0.43 0.92; Cu 2.36 0.95 1.74; Cu -1.63 -2.59 -0.72; Zr 1.79 -0.45 -2.58; Cu -1.10 -0.90 2.84; Cu 0.93 -2.85 -1.12; Zr 2.47 1.83 -0.89; Zr -2.26 1.95 -1.41; Cu 0.16 1.50 -2.94; Zr -0.03 -2.93 1.54; Zr 2.95 -1.56 0.18; Cu -2.77 -0.72 -1.85; Cu 1.79 -1.57 2.69"}, "moving_most_across_the_top": "Zr, 3.2 Å from the guest", "at_the_end": {"neighbours": {"Cu": {"count": 5, "shortest_Å": 2.74, "mean_Å": 3.11}, "Zr": {"count": 10, "shortest_Å": 2.94, "mean_Å": 3.49}}, "charge_e": null, "moment_μB": 0.0, "cell's_moment_μB": 0.2}, "jump_Å": 2.28, "neighbours_left_behind": 7, "other_atoms_that_moved_over_1_Å": ["Zr 3.3", "Cu 2.2", "Zr 2.1", "Cu 1.6", "Cu 1.5", "Cu 1.4", "Zr 1.3", "Cu 1.3", "Cu 1.3", "Zr 1.1", "Cu 1.1", "Cu 1.0"], "band": [[0.0, 0.0], [0.4, 0.49], [1.0, 1.73], [1.5, 2.16], [1.6, 2.09], [2.1, 1.58], [2.1, 1.65], [2.2, 1.47], [2.2, 1.13], [2.2, 1.44], [2.3, 1.79]], "band's_warnings": ["neb_end_point"], "other_bands'_tops_eV": ["2.51 (unfinished)", "2.78 (unfinished)"], "moved_with_spin": false, "rise_in_the_cell's_pressure_from_start_to_top_GPa": 0.56}}, {"cell": 2, "solution_energy_eV": {"r²SCAN": 1.83, "PBEsol": 1.71, "RPBE": 1.7}, "barrier_eV": {"r²SCAN": 0.38, "PBEsol": 0.61, "RPBE": 0.44}, "top_over_the_element_eV": {"r²SCAN": 2.21, "PBEsol": 2.33, "RPBE": 2.14}, "end_over_start_eV": {"r²SCAN": 0.22, "PBEsol": 0.45, "RPBE": 0.26}, "log10_of_the_hop's_rate_per_s": {"100 °C": {"r²SCAN": 7.7, "PBEsol": 4.6, "RPBE": 7.0, "spread": 3.1}, "400 °C": {"r²SCAN": 10.3, "PBEsol": 8.6, "RPBE": 9.9, "spread": 1.7}}, "in_r²SCAN": {"start's_distance_from_the_void_Å": 1.4, "at_the_start": {"neighbours": {"Cu": {"count": 6, "shortest_Å": 2.63, "mean_Å": 2.98}, "Zr": {"count": 10, "shortest_Å": 2.85, "mean_Å": 3.47}}, "charge_e": 0.75, "volume_Å³": 21.6, "moment_μB": 0.0, "cell's_moment_μB": 1.2, "atoms_near": "Cu 0.36 1.02 2.40; Zr 0.93 -1.62 -2.15; Cu -0.23 1.00 -2.68; Cu -2.24 1.54 -1.00; Cu 2.62 0.81 -1.07; Cu -2.24 -1.87 0.71; Zr 0.92 3.00 -0.71; Zr -2.59 0.49 1.88; Zr 0.13 -3.04 1.10; Zr -2.45 -1.00 -1.97; Zr 2.89 -1.61 0.45; Cu 1.88 -0.92 2.82"}, "host_atoms_displaced_over_1_Å_at_the_start": {"Cu": 1, "Zr": 1}, "rise_in_the_cell's_pressure_on_insertion_GPa": 2.28, "estimated_change_at_a_relaxed_volume_eV": {"solution_energy": -0.24, "barrier": -0.14}, "at_the_top": {"neighbours": {"Cu": {"count": 7, "shortest_Å": 2.83, "mean_Å": 3.16}, "Zr": {"count": 10, "shortest_Å": 2.79, "mean_Å": 3.54}}, "charge_e": 0.78, "volume_Å³": 22.7, "moment_μB": 0.0, "cell's_moment_μB": 0.8, "atoms_near": "Zr -2.75 -0.35 0.34; Cu 2.56 0.34 1.17; Cu -0.23 2.77 -0.88; Cu 1.34 -2.19 1.38; Cu -1.16 -2.16 1.88; Cu 1.00 2.36 1.73; Zr 2.30 -0.69 -2.01; Zr -0.75 -2.53 -1.72; Zr -1.66 2.67 1.34; Zr 0.72 -0.36 3.34; Zr 2.33 2.56 -0.71; Cu -2.62 -0.78 -2.27"}, "moving_most_across_the_top": "Zr, 2.8 Å from the guest", "at_the_end": {"neighbours": {"Cu": {"count": 6, "shortest_Å": 2.85, "mean_Å": 3.03}, "Zr": {"count": 9, "shortest_Å": 2.94, "mean_Å": 3.48}}, "charge_e": null, "moment_μB": 0.0, "cell's_moment_μB": 1.6}, "jump_Å": 3.15, "neighbours_left_behind": 7, "other_atoms_that_moved_over_1_Å": ["Cu 2.5", "Zr 2.1", "Zr 1.7", "Cu 1.6", "Cu 1.6", "Zr 1.3", "Zr 1.2", "Cu 1.2", "Cu 1.0"], "band": [[0.0, 0.0], [0.2, 0.45], [0.5, 0.08], [0.7, 0.12], [1.3, 0.32], [1.6, 0.49], [1.9, 0.18], [2.5, 0.36], [2.8, 0.48], [2.9], [3.1, 0.42]], "other_bands'_tops_eV": ["0.66", "0.75", "0.95", "0.66 (unfinished)"], "moved_with_spin": false, "rise_in_the_cell's_pressure_from_start_to_top_GPa": 0.59}}, {"cell": 3, "took_the_site_of_a_host_atom": "Cu", "solution_energy_eV": {"r²SCAN": 1.22, "PBEsol": 1.17, "RPBE": 1.21}, "barrier_eV": {"r²SCAN": 1.18, "PBEsol": 1.16, "RPBE": 1.18}, "top_over_the_element_eV": {"r²SCAN": 2.41, "PBEsol": 2.33, "RPBE": 2.39}, "end_over_start_eV": {"r²SCAN": 0.5, "PBEsol": 0.55, "RPBE": 0.44}, "log10_of_the_hop's_rate_per_s": {"100 °C": {"r²SCAN": -3.1, "PBEsol": -2.7, "RPBE": -3.1, "spread": 0.4}, "400 °C": {"r²SCAN": 4.3, "PBEsol": 4.5, "RPBE": 4.3, "spread": 0.2}}, "in_r²SCAN": {"start's_distance_from_the_void_Å": 1.9, "at_the_start": {"neighbours": {"Cu": {"count": 8, "shortest_Å": 2.75, "mean_Å": 3.2}, "Zr": {"count": 8, "shortest_Å": 2.98, "mean_Å": 3.32}}, "charge_e": null, "moment_μB": 0.0, "cell's_moment_μB": 1.7, "atoms_near": "Cu 2.00 -0.75 1.73; Cu -0.41 -2.71 0.47; Zr 2.15 -1.81 -0.97; Zr 1.35 2.33 1.31; Cu -2.69 -1.24 0.45; Zr -2.62 1.47 -0.60; Zr 1.72 1.89 -1.75; Cu -1.47 2.32 1.73; Zr -0.95 -2.33 -2.08; Cu -0.48 3.30 -0.52; Cu 0.08 -2.04 2.73; Cu -0.87 1.98 -2.65; Zr -0.75 0.36 3.32"}, "host_atoms_displaced_over_1_Å_at_the_start": {"Cu": 1}, "rise_in_the_cell's_pressure_on_insertion_GPa": 2.35, "estimated_change_at_a_relaxed_volume_eV": {"solution_energy": -0.25, "barrier": 0.0}, "at_the_top": {"neighbours": {"Cu": {"count": 5, "shortest_Å": 2.79, "mean_Å": 3.28}, "Zr": {"count": 9, "shortest_Å": 2.82, "mean_Å": 3.19}}, "charge_e": 0.16, "volume_Å³": 24.2, "moment_μB": 0.0, "cell's_moment_μB": 0.4, "atoms_near": "Cu 0.04 1.24 2.49; Zr -2.68 -0.88 -0.08; Zr 2.06 -1.93 -0.84; Zr -0.07 -1.74 2.43; Zr -0.94 1.11 -2.61; Zr 2.17 1.29 -1.68; Zr -0.09 3.11 -0.25; Cu -2.16 0.53 2.23; Cu -1.32 -1.78 -2.42; Cu 2.59 -1.28 1.80; Zr 2.51 1.88 1.50; Zr -0.81 -3.48 -0.14"}, "moving_most_across_the_top": "the guest", "at_the_end": {"neighbours": {"Cu": {"count": 6, "shortest_Å": 2.84, "mean_Å": 3.1}, "Zr": {"count": 9, "shortest_Å": 3.03, "mean_Å": 3.39}}, "charge_e": null, "moment_μB": 0.0, "cell's_moment_μB": 1.4}, "jump_Å": 3.94, "neighbours_left_behind": 11, "other_atoms_that_moved_over_1_Å": ["Zr 3.9", "Cu 2.9", "Zr 1.5", "Cu 1.4", "Zr 1.4", "Cu 1.4", "Cu 1.3", "Zr 1.3", "Cu 1.2", "Zr 1.0"], "band": [[0.0, 0.0], [0.4, 0.5], [0.7, 0.91], [1.5, 1.17], [1.7, 1.12], [2.4, 1.19], [2.7, 1.14], [2.8, 0.93], [3.0, 0.91], [3.5, 0.75], [3.9, 0.43]], "other_bands'_tops_eV": ["1.60", "1.61 (unfinished)"], "moved_with_spin": false, "rise_in_the_cell's_pressure_from_start_to_top_GPa": -0.01}}, {"cell": 3, "took_the_site_of_a_host_atom": "Zr", "solution_energy_eV": {"r²SCAN": 1.09, "PBEsol": 1.06, "RPBE": 0.97}, "barrier_eV": {"r²SCAN": 1.43, "PBEsol": 1.49, "RPBE": 1.49}, "top_over_the_element_eV": {"r²SCAN": 2.52, "PBEsol": 2.55, "RPBE": 2.47}, "end_over_start_eV": {"r²SCAN": 1.22, "PBEsol": 1.38, "RPBE": 1.35}, "log10_of_the_hop's_rate_per_s": {"100 °C": {"r²SCAN": -6.5, "PBEsol": -7.3, "RPBE": -7.3, "spread": 0.8}, "400 °C": {"r²SCAN": 2.4, "PBEsol": 2.0, "RPBE": 2.0, "spread": 0.4}}, "in_r²SCAN": {"start's_distance_from_the_void_Å": 1.8, "at_the_start": {"neighbours": {"Cu": {"count": 6, "shortest_Å": 2.72, "mean_Å": 2.94}, "Zr": {"count": 9, "shortest_Å": 3.09, "mean_Å": 3.45}}, "charge_e": null, "moment_μB": 0.0, "cell's_moment_μB": 2.5, "atoms_near": "Cu 1.10 1.93 -1.57; Cu 0.52 0.76 2.67; Cu -0.45 0.24 -2.78; Cu 1.12 2.66 0.87; Cu -2.99 0.72 -0.15; Zr -0.13 -2.91 -1.03; Cu -1.87 0.05 2.56; Zr 0.62 -2.38 2.08; Zr -2.45 -2.01 1.02; Zr 3.02 0.45 1.56; Zr -1.54 3.01 -0.86; Zr -2.65 -1.11 -2.13; Zr 2.40 -0.25 -2.66"}, "host_atoms_displaced_over_1_Å_at_the_start": {"Cu": 1, "Zr": 3}, "rise_in_the_cell's_pressure_on_insertion_GPa": 2.47, "estimated_change_at_a_relaxed_volume_eV": {"solution_energy": -0.28, "barrier": -0.01}, "at_the_top": {"neighbours": {"Cu": {"count": 7, "shortest_Å": 2.8, "mean_Å": 3.16}, "Zr": {"count": 9, "shortest_Å": 2.79, "mean_Å": 3.47}}, "charge_e": 0.68, "volume_Å³": 22.5, "moment_μB": 0.0, "cell's_moment_μB": 0.7, "atoms_near": "Zr 0.29 2.57 -1.06; Cu -2.49 -0.96 -0.85; Cu 1.06 -0.69 2.56; Zr 2.92 -0.64 0.08; Cu -2.21 1.61 1.19; Zr 0.79 2.19 2.02; Cu 1.29 -0.54 -2.77; Zr -0.82 -2.81 1.11; Cu -1.02 0.83 -2.87; Cu 2.65 1.25 -1.73; Zr -0.78 -2.13 -2.55"}, "moving_most_across_the_top": "the guest", "at_the_end": {"neighbours": {"Cu": {"count": 5, "shortest_Å": 2.71, "mean_Å": 3.06}, "Zr": {"count": 9, "shortest_Å": 2.88, "mean_Å": 3.37}}, "charge_e": 0.58, "volume_Å³": 23.1, "moment_μB": 0.0}, "jump_Å": 2.61, "neighbours_left_behind": 7, "other_atoms_that_moved_over_1_Å": ["Zr 2.6", "Cu 2.4", "Cu 2.4", "Cu 2.0", "Cu 1.9", "Zr 1.4", "Cu 1.2", "Cu 1.2"], "band": [[0.0, 0.0], [0.5, 0.35], [0.6, 0.93], [0.9, 0.5], [1.1, 0.95], [1.9, 1.37], [2.6, 1.26]], "other_bands'_tops_eV": ["1.67", "2.89 (unfinished)"], "moved_with_spin": false, "rise_in_the_cell's_pressure_from_start_to_top_GPa": 0.04}}], "run_times": ["a search for paths on the learned potential PET-MAD-S 1.6 (101 atoms): 5,700 s on 16 vCPUs (Intel Xeon).", "r²SCAN relaxations and elastic bands in our DFT code, for a guest in a void, 9 runs (101 atoms): 40 to 119 s each on one H100.", "searches for saddles and their ends with a learned potential, and not DFT, 6 runs (101 atoms): 3 to 29 s each on one shared H100.", "searches for lower electronic states, and single points in r²SCAN, PBEsol and RPBE, in our DFT code, 7 runs (100 to 101 atoms): 48 to 287 s each on one H100.", "a search for paths on the learned potential PET-MAD-S 1.6, 2 runs (101 atoms): 1,578 to 2,311 s each on 4 vCPUs (AMD EPYC).", "r²SCAN relaxation of an element's crystal in our DFT code (4 atoms): 338 s on 8 vCPUs (AMD EPYC).", "PBEsol relaxation of an element's crystal in our DFT code (4 atoms): 19 s on 8 vCPUs (AMD EPYC).", "RPBE relaxation of an element's crystal in our DFT code (4 atoms): 20 s on 8 vCPUs (AMD EPYC).", "searches for lower electronic states, and single points in r²SCAN, PBEsol and RPBE, in our DFT code, 2 runs (100 atoms): 63 to 140 s each on one H200."]}